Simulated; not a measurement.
{"formula": "Sr4BiNTe", "space_group": "I4mm", "property": "refractive index and optical absorption", "method": {"name": "r²SCAN with spin–orbit coupling, by independent particles, with the shift that would give HSE06's gap without the coupling, and without excitons, local fields or phonons", "program": "dft", "known_error": "In our tests it missed 15 measured gaps of compounds of Tl, Pb or Bi by 0.4 eV on average, mostly too low, and eight refractive indices were 4% too high."}, "notes": ["Each transition is smeared by 0.1 eV, which limits how well an onset is placed.", "The remaining notes are on the crystal's structure and ground state.", "Without spin–orbit coupling, the gap in r²SCAN+rVV10 of a compound of Pb, Bi or Po can be far wider than the real one, as it is in PbTe and Bi₂Te₃.", "With spin–orbit coupling a gap in r²SCAN+rVV10 is usually too narrow, so it needn't be nearer the real one than the gap without."], "caution": "Some of these results are doubtful; see the notes after them.", "structure": {"cell": {"a": 5.073, "c": 17.073}, "sites": [["Sr", "2a", 0, 0, 0], ["Sr", "2a", 0, 0, 0.3198], ["Sr", "4b", 0, 0.5, 0.1603], ["Bi", "2a", 0, 0, 0.8003], ["N", "2a", 0, 0, 0.1457], ["Te", "2a", 0, 0, 0.5173]], "relaxed_in": "r²SCAN+rVV10", "starting_structure": "a calculated one, made by putting other elements into a structure from the Materials Project or the Crystallography Open Database and relaxing it with the learned potential PET-OMat"}, "values": {"refractive_index_at_long_wavelengths": 2.62, "electronic_permittivity": 6.89, "refractive_index_at_589_nm": 3.04, "refractive_index_at_589_nm_by_polarisation": {"across c": 3.09, "along c": 2.96}, "birefringence_at_long_wavelengths": 0.073, "birefringence_at_589_nm": 0.137, "abbe_number": null, "onset_of_direct_absorption_at_1_per_μm_eV": 1.51, "onset_above_band_gap_eV": 0.4, "onset_of_direct_absorption_at_10_per_μm_eV": 2.52, "direct_absorption_at_589_nm_per_μm": 6.1, "efficiency_of_an_ideal_solar_cell_0.5_μm_thick_by_direct_absorption_percent": 20.1}, "ground_state": {"method": "r²SCAN+rVV10", "program": "dft", "energy_above_hull_meV_per_atom": 31, "magnetic_order": "none"}, "notes_on_the_results": {"notes": ["Every transition is moved up by 0.53 eV, which without the coupling would make the least direct gap 1.60 eV, as in HSE06. The coupling narrows r²SCAN's least direct gap by 0.12 eV, to 0.96 eV, which the shift makes 1.48 eV. It narrows r²SCAN's band gap by 0.23 eV, and the same change turns the 1.34 eV in HSE06 into 1.11 eV.", "Some polarisation reaches 1 per μm at 1.48 eV, and at 2.01 eV all of them do, a spread of 0.53 eV. By axis, it is first reached at 1.48 eV across c and 2.01 eV along c.", "Up to 8 eV, the mean ε₂, smoothed, has a peak of 8.1 at 3.5 eV.", "Light of 589 nm lies above the direct gap, so the index there is the real part of a complex one, which we haven't tested and which can change fast with the wavelength. The mean index rises by 0.1711 from 656 to 486 nm, for an Abbe number of 11.9, which doesn't count, since the crystal absorbs at or near those wavelengths.", "Sunlight (AM1.5G) offers 44.0 mA/cm² above the band gap of 1.11 eV, of which a film 500 nm thick on a mirror, with no reflection at its front, absorbs 27.1 by direct transitions. With only the radiative loss of a perfect absorber with that gap, a film's efficiency would be 20.1%. With so indirect a gap a real film also absorbs with a phonon's help, as silicon does, and could be far more efficient.", "Without the coupling, by the same functional and shift, absorption would reach 1 per μm at 1.92 eV, which is 0.58 eV above its band gap of 1.34 eV; the spread between polarisations would be 0.41 eV; at 589 nm the absorption would be 4.0 per μm and the index 3.07; a film's efficiency would be 17.3%.", "HSE06's own gap with the coupling is 0.94 eV, where this spectrum takes 1.11."]}, "run_times": {"this_property": ["r²SCAN single point, 2 runs (7 atoms): 10 s (75 k-points) and 14 s (243 k-points) on 4 vCPUs (AMD EPYC).", "r²SCAN single point with band energies, 2 runs (7 atoms, 75 k-points): 10 s (bands at 13 k-points) and 24 s (bands at 50 k-points) on 4 vCPUs (AMD EPYC).", "HSE06 single point with band energies (7 atoms, 64 k-points, bands at 1 k-point): 23 s on 16 vCPUs (AMD EPYC).", "r²SCAN+SOC single point with band energies (7 atoms, 75 k-points, with a search for the band edges over many further k-points): 12 s on 16 vCPUs (AMD EPYC).", "r²SCAN+SOC single point with independent-particle optics (7 atoms, 147 k-points, 9,408-point k-mesh for the optics, 118 empty bands): 20 min on 32 vCPUs (AMD EPYC).", "r²SCAN single point with independent-particle optics (7 atoms, 147 k-points, 9,408-point k-mesh for the optics, 59 empty bands): 3.7 min on 16 vCPUs (AMD EPYC).", "r²SCAN single point with independent-particle optics (7 atoms, 72 k-points, 59 empty bands): 78 s on 4 vCPUs (AMD EPYC).", "Together these used 12 vCPU-hours."]}}